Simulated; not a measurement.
{"step": "C–F + H₂O → C–OH + HF, on a path that also includes another move of the atoms", "site": "a dangling bond on C, backed by three Si", "place": "0.8 Å into the 4H-SiC from interface 2, the C face, (000-1), of 4H-SiC under SiO₂", "stack": "SiO₂ on the polar faces of 4H-SiC", "model": "The clean cell has 282 atoms and is 11.1 × 11.1 Å in the plane. It repeats 15 Å of 4H-SiC and 11 Å of amorphous SiO₂, with no vacuum. In the plane the 4H-SiC has r²SCAN's lattice constant (a = 3.078 Å). The film is one small, fully bonded network of about 2.2 g/cm³, which stands in for the glass. Interface 1 has 11 Si–O bonds to the film, with one C adatom on three Si. Interface 2 has eight C–Si and three C–O bonds to the film. The cell is one of 48 networks that were annealed by switching bonds under a model of springs, with eight H atoms on chosen sorts of site. The learned potential PET-MAD relaxed the lowest, and r²SCAN chose among eight for a low energy, a clean gap, a small field in the channel and a usual density. The cell was aged until 47 anneals and pushes with PET-MAD proposed nothing that r²SCAN put 0.01 eV lower. r²SCAN then relaxed its atoms and its period. A real interface has many local structures, and this is only one.", "method": "Plane-wave PAW DFT in our DFT code, with waves that fade out about a cutoff of 510 eV and end at 561, the one k-point (¼, ¼, ¼) and 0.01 eV of Gaussian smearing. A model of springs sketched routes for this step, with its possible partners and the sides from which they meet. PET-MAD and another learned potential followed those, and proposed 4 routes. The meta-GGA r²SCAN took a single point at each one's top, and relaxed the ends of each, with all atoms free in a fixed lattice. It ran a climbing-image nudged elastic band of five inner images on 2 of them, and the one with about the lowest top is given, with a preference for the named bonds and for low ends. The screened hybrid HSE06 then relaxed that route's ends and band again. The values in the double range-separated hybrid HISS are single points on HSE06's structures. The values in r²SCAN+rVV10 and the GGA RPBE are single points on r²SCAN's structures. The periodic images of each stage's fitted dipole are removed by this study's own model of layered dielectrics. Every functional's start, top and end were solved with a search for lower electronic states. This is one step at one site of one model, and another mechanism can be lower. The energies have no vibrations, tunnelling or temperature.", "known_errors": "Against 10 measured activation energies of H₂'s reaction with dangling bonds and of the H's loss, with zero-point terms, HSE06 was 0.35 eV off on average (16% of their size). That missed our marks, but beat predicting no change between like cases. The others' mean misses were: HISS 0.36 eV (17%), r²SCAN 0.39 eV (18%). At the Si and Ge of a channel, its barriers counted from H₂ in the gas were on average 0.33 eV too low (21%), and its energies to free an H atom 0.48 eV too high (18%). Some of the measured barriers count from H₂ dissolved in the oxide, which could move that first error by 0.1 eV (6%) either way. Those are all in Si, SiGe, SiC or SiO₂, and no other material's, passivant's or step's energy was checked. In 162 cases drawn at random, a wider search from another seed found a top over 0.1 eV lower in r²SCAN for 11, by up to 1.05 eV (65% of its barrier). In 124 cases, VASP's r²SCAN barrier on the same structures differed by 0.01 eV on average (0.9%). A site alone was relaxed once from the clean stack's structure, with no search for lower forms. ", "notes": ["In r²SCAN the program warned that an end may lie above its minimum, which would make the barrier from it too low.", "In r²SCAN another route's start, with the reactants placed otherwise, lies 0.09 eV under this one's, so the barrier from there is that much higher."], "conventions": "The reaction energy is the end's less the start's. Each is this route's own local minimum, with the reactants or the products side by side, and their lowest form can lie well under it. Atoms keep their numbers in the clean stack, but for added ones and the site's own H, which follow those, and z runs across the layers. Each near atom is given in one periodic image, so a bond may cross the cell's edge. An IAO charge is an atom's charge in our DFT code's intrinsic atomic orbitals.", "bonds_in_HSE06": {"broken": ["C12–F283", "O284–H286"], "formed": ["C12–O284", "F283–H286"]}, "reaction_energy_eV": {"HSE06": -0.18, "HISS": -0.17, "r²SCAN": -0.08, "r²SCAN+rVV10": -0.08, "RPBE": -0.06}, "paths": {"HSE06": {"distance_along_it_angstrom": [0.0, 4.44, 9.93, 12.87, 17.54, 21.7, 27.42], "uncorrected_energy_eV": [0.0, 0.03, 0.13, 0.37, 3.7, 1.65, -0.18], "lengths_angstrom": {"C12–F283": [1.42, 1.42, 1.42, 1.43, 1.45, 3.76, 7.07], "C12–O284": [6.18, 5.44, 6.11, 5.49, 2.99, 1.43, 1.43], "F283–H286": [5.01, 3.22, 4.44, 3.6, 2.86, 1.85, 0.94], "O284–H286": [0.96, 0.98, 0.96, 0.97, 0.99, 2.04, 5.96]}}, "r²SCAN": {"distance_along_it_angstrom": [0.0, 4.46, 9.53, 11.57, 17.81, 22.0, 27.69], "uncorrected_energy_eV": [0.0, 0.05, 0.22, 0.15, 3.76, 2.16, -0.08], "lengths_angstrom": {"C12–F283": [1.45, 1.45, 1.45, 1.45, 1.48, 3.7, 7.13], "C12–O284": [6.12, 5.41, 6.12, 6.34, 2.99, 1.44, 1.45], "F283–H286": [4.9, 3.15, 5.5, 4.49, 2.85, 1.34, 0.94], "O284–H286": [0.96, 0.99, 0.96, 0.96, 1.0, 2.1, 5.97]}}}, "hydrogen's_vibrations_in_r²SCAN": {"moving_atoms_with_all_others_held": ["H286"], "harmonic_modes_per_cm": {"start": [392, 1135, 3714], "top": [1004, 1183, 3041], "end": [654, 776, 3445]}, "note": "The top's unstable mode needs atoms that are held here, so it isn't among these, and the top's zero-point term keeps a mode too many.", "zero_point_energy_to_add_eV": {"barrier": {"H": -0.001, "D": -0.001}, "reverse_barrier": {"H": 0.022, "D": 0.016}, "reaction_energy": {"H": -0.023, "D": -0.016}}}, "electrons_in_HSE06": {"gap of 4H-SiC, eV": 3.13, "start": {"iao_charges": {"F283": -0.31, "O284": -0.78, "H285": 0.39, "H286": 0.4, "C12": -0.51}, "localised orbitals over the valence edge of 4H-SiC": [{"eV": -1.77, "spin": "both", "filling": 1.0, "largest_shares": {"O284": 0.44}}]}, "top": {"iao_charges": {"F283": -0.3, "O284": -0.67, "H285": 0.39, "H286": 0.4, "C12": -0.55}}, "end": {"iao_charges": {"F283": -0.53, "O284": -0.57, "H285": 0.37, "H286": 0.46, "C12": -0.6}}}, "ends_in_HSE06": {"start": [{"atom": "F283", "bonds_angstrom": {"C12": 1.423}}, {"atom": "O284", "bonds_angstrom": {"H285": 0.958, "H286": 0.959}, "bond_angles_degrees": [104.9]}, {"atom": "H285", "bonds_angstrom": {"O284": 0.958}}, {"atom": "H286", "bonds_angstrom": {"O284": 0.959}}, {"atom": "C12", "bonds_angstrom": {"F283": 1.423, "Si27": 1.87, "Si29": 1.89, "Si26": 1.892}, "bond_angles_degrees": [97.8, 107.9, 110.4, 112.6, 113.2, 113.7]}], "end": [{"atom": "F283", "bonds_angstrom": {"H286": 0.939}}, {"atom": "O284", "bonds_angstrom": {"H285": 0.976, "C12": 1.432}, "bond_angles_degrees": [109.6]}, {"atom": "H285", "bonds_angstrom": {"O284": 0.976}}, {"atom": "H286", "bonds_angstrom": {"F283": 0.939}}, {"atom": "C12", "bonds_angstrom": {"O284": 1.432, "Si27": 1.861, "Si29": 1.884, "Si26": 1.886}, "bond_angles_degrees": [92.5, 109.0, 112.2, 112.5, 113.0, 116.0]}]}, "near_atoms_in_HSE06_angstrom": {"start": {"H286": [0.86, -3.07, -2.14], "O284": [0.0, -3.42, -1.88], "H285": [-0.46, -3.57, -2.7], "O252": [1.05, -0.33, -1.11], "O263": [1.35, 1.7, 0.45], "Si210": [2.17, 0.55, -0.31], "Si206": [-2.01, 0.3, 1.55], "O266": [-1.22, 1.59, 1.02], "O237": [-1.38, -1.0, 0.88], "Si213": [0.2, 2.25, 1.42], "Si197": [0.58, -0.23, -2.66], "F283": [0.73, -0.43, 2.11], "O228": [0.37, -2.84, 0.97], "O233": [2.83, -0.28, 0.89], "Si209": [-1.14, -2.5, 1.41], "C12": [0.95, -0.55, 3.51], "O254": [1.43, -1.41, -3.36], "C5": [0.19, 2.32, 3.32], "Si27": [-0.33, 0.68, 4.08], "Si204": [3.83, -1.34, 1.5], "Si26": [0.52, -2.33, 4.01], "Si29": [2.72, -0.05, 3.95], "Si208": [-3.35, -3.44, -0.57], "O231": [-2.54, -4.39, -1.59], "O259": [-1.5, 4.72, -2.47], "Si212": [-2.28, 5.29, -1.16], "H189": [1.34, -5.08, -3.63], "C41": [0.54, -2.31, 5.89], "C44": [2.69, -0.08, 5.86]}, "top, those over 0.1 Å from the start": {"H286": [0.0, 0.0, 0.0], "O284": [-0.11, 0.07, 0.98], "H285": [0.37, -0.72, 1.29], "O252": [1.04, -0.23, -1.19], "O263": [1.37, 1.87, 0.23], "Si210": [2.23, 0.69, -0.45], "Si206": [-2.0, 0.36, 1.46], "O266": [-1.41, 1.87, 0.97], "O237": [-2.01, -1.22, 0.98], "Si213": [0.17, 2.26, 1.3], "Si197": [0.6, -0.25, -2.77], "F283": [1.4, -0.99, 2.29], "O228": [0.23, -2.71, 0.94], "O233": [2.9, -0.16, 0.71], "Si209": [-1.33, -2.59, 1.45], "C12": [1.02, -0.66, 3.65], "Si27": [-0.31, 0.64, 3.99], "Si26": [0.48, -2.4, 4.09], "Si29": [2.75, -0.07, 4.07], "Si208": [-3.36, -3.57, -0.6], "Si212": [-2.26, 5.21, -1.23]}, "end, those over 0.1 Å from the start": {"H286": [-1.3, -3.65, -2.47], "O284": [0.57, -0.36, 2.13], "H285": [1.35, -0.49, 1.56], "O237": [-1.48, -1.04, 0.82], "F283": [-0.54, -3.26, -2.86], "O233": [2.73, -0.32, 0.88]}}, "other_routes_in_r²SCAN": ["Its top lies 0.00 eV over the given one's."], "run_times": ["r²SCAN relaxation in our DFT code (282 atoms): 48 s on 16 vCPUs (AMD EPYC).", "r²SCAN single point with a search for lower states in our DFT code, 5 runs (282 to 285 atoms): 100 to 164 s each on 16 vCPUs (AMD EPYC, Intel Xeon, Intel Xeon 6975P-C).", "sketches of the reaction's routes from a model of springs: 5 s on 2 vCPUs (AMD EPYC).", "searches for saddles and their ends with a learned potential, and not DFT (285 atoms): 205 s on one shared H100.", "r²SCAN single point in our DFT code, 4 runs (285 atoms): 32 to 127 s each on 16 vCPUs (AMD EPYC, Intel Xeon).", "r²SCAN relaxation of a reaction's end in our DFT code, 9 runs (282 to 285 atoms): 103 to 403 s each on 16 vCPUs (AMD EPYC, Intel Xeon).", "search of the reaction's routes with the learned potential PET-MAD (285 atoms): 837 s on 16 vCPUs (Intel Xeon).", "r²SCAN elastic band in our DFT code, 2 runs (285 atoms): 1,721 to 2,692 s each on 16 vCPUs (AMD EPYC).", "HSE06 relaxation in our DFT code (282 atoms): 221 s on 16 vCPUs (AMD EPYC).", "HSE06 single point with a search for lower states in our DFT code (282 atoms): 29 s on one H200.", "HSE06 relaxation of a reaction's end in our DFT code (285 atoms): 414 s on 16 vCPUs (Intel Xeon).", "HSE06 relaxation of a reaction's end in our DFT code, 2 runs (282 to 285 atoms): 13 to 14 s each on one H100.", "HSE06 elastic band in our DFT code (285 atoms): 192 s on one H100.", "HSE06 single point with a search for lower states in our DFT code, 4 runs (282 to 285 atoms): 30 to 31 s each on one H100.", "HISS single point with a search for lower states in our DFT code, 4 runs (282 to 285 atoms): 46 to 49 s each on one H100.", "HISS single point with a search for lower states in our DFT code (282 atoms): 53 s on one H200.", "RPBE single point with a search for lower states in our DFT code, 5 runs (282 to 285 atoms): 92 to 266 s each on 16 vCPUs (AMD EPYC, Intel Xeon).", "r²SCAN+rVV10 single point with a search for lower states in our DFT code, 5 runs (282 to 285 atoms): 80 to 204 s each on 16 vCPUs (AMD EPYC, Intel Xeon).", "r²SCAN displacements of hydrogen in our DFT code, 3 runs (285 atoms): 135 to 381 s each on 16 vCPUs (AMD EPYC, Intel Xeon)."]}